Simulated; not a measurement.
{"formula": "MgZnSeS", "space_group": "P3m1", "property": "Raman spectrum", "method": {"name": "harmonic modes at Γ, from force constants, Born charges and Raman tensors by perturbation theory in r²SCAN, with Placzek's formula for a powder's areas at 532 nm and 300 K, off resonance", "program": "The DFT code, with our own scripts for the modes, their symmetries and their areas", "known_error": "In our tests on 40 insulators, half of 110 measured Raman lines were met within 1.4%, and nine in ten within 7%; the line of largest area was the one that is measured strongest in 8 of 10 crystals (whose spectra we took from memory), and no efficiency was set against a measured one."}, "notes": ["Strongest means of largest area. Widths aren't calculated, and a narrow line may stand taller.", "Only a few kinds of bond are examined in naming a mode's motion, so it may also stretch others.", "Stability away from Γ wasn't calculated.", "The remaining notes are on the crystal's structure and ground state.", "The gap in r²SCAN is typically 20 to 30% too narrow, by our tests."], "caution": "Some of these results are doubtful; see the notes after them.", "structure": {"cell": {"a": 3.995, "c": 6.586}, "sites": [["Mg", "1a", 0, 0, 0], ["Zn", "1b", "1/3", "2/3", 0.4793], ["Se", "1b", "1/3", "2/3", 0.8512], ["S", "1a", 0, 0, 0.3727]], "relaxed_in": "r²SCAN", "starting_structure": "a calculated one from the Open Quantum Materials Database"}, "values": {"lines_allowed_by_symmetry": 6, "strongest_line_cm-1": 238, "strongest_line_percent_of_area": 30, "strongest_line_efficiency_1e-9_per_cm_per_sr": 55, "total_efficiency_1e-9_per_cm_per_sr": 190, "lines": [{"frequency_cm-1": 62, "symmetry": "E", "area_percent_of_strongest": 94, "kinetic_energy_and_motion": "Zn 40%, Se 37%"}, {"frequency_cm-1": 202, "symmetry": "A1", "area_percent_of_strongest": 89, "kinetic_energy_and_motion": "Zn 66%, Se 27%; stretches Zn–Se"}, {"frequency_cm-1": 226, "symmetry": "E", "area_percent_of_strongest": 31, "kinetic_energy_and_motion": "S 72%, Zn 28%; stretches Zn–S"}, {"frequency_cm-1": 238, "symmetry": "A1", "area_percent_of_strongest": 100, "kinetic_energy_and_motion": "S 45%, Se 34%, Mg 21%"}, {"frequency_cm-1": 305, "symmetry": "E", "area_percent_of_strongest": 19, "kinetic_energy_and_motion": "Mg 77%, Se 23%"}, {"frequency_cm-1": 346, "symmetry": "A1", "area_percent_of_strongest": 6, "kinetic_energy_and_motion": "Mg 65%, S 34%"}], "optical_modes_by_where_symmetry_allows_them": {"Raman and infrared": "3A1 + 3E"}, "mean_electronic_permittivity": 4.88}, "ground_state": {"method": "r²SCAN", "program": "dft", "energy_above_hull_meV_per_atom": 86, "magnetic_order": "none"}, "notes_on_the_results": {"notes": ["The line at 62 cm⁻¹ is 94% as strong as the strongest, so a small error could make them change places.", "In the vibration at 238 cm⁻¹, with the largest move of an atom taken as 0.1 Å, the first-order changes of length include +0.03 Å for Zn–S (2.41 Å long), +0.04 Å for Zn–Se (2.45 Å long), −0.02 Å for Mg–S (2.45 Å long) and −0.05 Å for Mg–Se (2.51 Å long).", "With a least direct gap of only 2.32 eV in r²SCAN, the Raman strengths are rough, and in our test a gap of 1.2 eV gave ZnO the wrong strongest line. They grow fast as a gap narrows, so any error in the gap shows in them, and a laser of 2.33 eV that is near the real gap, or above it, gives other strengths, by resonance.", "Polar modes are given at their transverse frequencies, with only the Raman area that is scattered within about 15 cm⁻¹ of those. Their longitudinal and oblique waves scatter at other frequencies, up to 396 cm⁻¹, and are left out of the lines, the total and the shares."]}, "run_times": {"this_property": ["r²SCAN DFPT Γ-point phonons, permittivity and Born charges with their ground state (4 atoms, 196 k-points, further k-points of its own for the field's response): 20 s on 4 vCPUs (AMD EPYC).", "r²SCAN DFPT Raman tensors and χ⁽²⁾ with their ground state (4 atoms, 144 k-points, 600-point k-mesh for the density and further k-points of its own for the field's response): 2.9 min on 16 vCPUs (Intel Xeon).", "Together these used 47 vCPU-minutes."]}}